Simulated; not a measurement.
{"formula": "La2O2Se", "space_group": "P-3m1", "property": "point defect", "of": {"defect": "V on La's site"}, "method": {"name": "r²SCAN supercell at one k-point, searched from several starting structures in PBEsol, relaxed in VASP, given its energies by single points in our DFT code, corrected for its size, and set against HSE06's band edges", "program": "VASP 6.6.1 for the supercells' structures, with our DFT code for their energies, our DFT code for the band edges and the permittivity, and pydefect 0.10.1 for the correction", "known_error": "Twenty-nine levels of Ti to Cu, nearly all in tetrahedral semiconductors, were 0.2 eV from measured ones on average, but both in gaps of over 3.5 eV were 0.8 too high; formation energies were 0.5 eV off for Schottky and Frenkel pairs, nearly all in halides, and a like calculation of neutral oxygen vacancies was 0.8 eV off. All those tests but the oxygen vacancies' had VASP's energies for the supercells, and not our DFT code's. The cells weren't relaxed again in our DFT code, which would usually change the energies only slightly. A capture's relaxation and emission peak are more sensitive to that."}, "notes": ["Charges from +3 to −4 were calculated, in a supercell of 50 atoms whose images lie 10.1 Å apart. There, at one mean-value k-point, away from Γ, VASP relaxed 45 defect structures with PBEsol, and then, with r²SCAN, the best at each charge that the defect held. A relaxation stops, often at its first step in the second functional, once it is predicted to gain under 4 meV more in the first or 8 meV in the second, and that gain is counted. One that runs out of steps may have up to 50 meV left. The size correction (after Kumagai and Oba) uses a static permittivity of 15.7 to 16.2 by axis.", "The remaining notes are on the crystal's structure and ground state.", "The gap in r²SCAN is typically 20 to 30% too narrow, by our tests."], "caution": "Some of these results are doubtful; see the notes after them.", "structure": {"cell": {"a": 4.093, "c": 7.172}, "sites": [["La", "2d", "1/3", "2/3", 0.2885], ["O", "2d", "1/3", "2/3", 0.6236], ["Se", "1a", 0, 0, 0]], "relaxed_in": "r²SCAN", "starting_structure": "a measured one from the Crystallography Open Database"}, "values": {"host_band_gap_eV": 3.38, "stable_charges": [2, 1, 0, -1, -2], "transition_levels": [{"charges": "+2/+1", "above_valence_band_eV": 1.23, "below_conduction_band_eV": 2.16}, {"charges": "+1/0", "above_valence_band_eV": 1.72, "below_conduction_band_eV": 1.66}, {"charges": "0/-1", "above_valence_band_eV": 2.29, "below_conduction_band_eV": 1.1}, {"charges": "-1/-2", "above_valence_band_eV": 3.04, "below_conduction_band_eV": 0.34}], "formation_energy_with_fermi_level_at_valence_band_top_eV": {"+2": -1.35, "+1": -0.13, "0": 1.6, "-1": 3.88, "-2": 6.92}, "formation_energy_with_fermi_level_in_mid_gap_eV": 1.57, "growth_for_these_energies": {"favours_the_defect": "most", "chemical_potentials_from_elements_at_0_K_eV": {"V": -0.98, "La": -4.14}, "in_equilibrium_with": ["solid La₂OSe₂ from the Materials Project", "solid LaVO₃"]}, "unpaired_electrons": {"+2": 0, "+1": 1, "0": 2, "-1": 3, "-2": 4}, "capture_of_a_carrier": {"charge_before": 0, "captures": "hole", "zero_phonon_line_eV": 1.72, "relaxation_energy_eV": 0.98, "mean_phonon_energy_meV": 55, "huang_rhys_factor": 18.0, "classical_barrier_to_nonradiative_capture_eV": 0.14, "emission_peak_if_radiative_eV": 0.74, "emission_width_at_300_K_eV": 0.62}}, "ground_state": {"method": "r²SCAN", "program": "our DFT code", "energy_above_hull_meV_per_atom": 0, "magnetic_order": "none"}, "notes_on_the_results": {"notes": ["Aligned by the mean electrostatic potential, HSE06's valence-band top lies 0.31 eV below r²SCAN's, and its conduction-band bottom 0.30 eV above r²SCAN's, whose gap is 2.77 eV with the supercell's settings. Unless it is said below, a deep level stays put while those edges move, so its depth changes by that edge's shift.", "The formation energies and levels are from single points in our DFT code with r²SCAN, at the same k-point, on the structures that VASP relaxed: the perfect cell's and the defect's at charges of +3, +2, +1, 0, −1, −2, −3 and −4. The elements' energies are our DFT code's too, as the chemical potentials are. The structures, the spins, the orbitals that decide which states count and the relaxation that follows a capture are VASP's. So are r²SCAN's own gap and band edges above.", "At a charge of +2, it has 4 O at 1.75 Å, where La had 4 O at 2.40 to 2.45 Å and 3 Se at 3.14 Å (of which 3 Se are now 3.84 to 3.88 Å away), and lies 0.9 Å off the site. At a charge of +1, with one unpaired electron and 90% of the atoms' spin on one V, it has 4 O at 1.78 to 1.89 Å, where La had 4 O at 2.40 to 2.45 Å and 3 Se at 3.14 Å (of which 3 Se are now 3.69 to 3.75 Å away), and lies 0.7 Å off the site. At a charge of 0, with two unpaired electrons and 95% of the atoms' spin on one V, it has 4 O at 1.95 to 2.00 Å, where La had 4 O at 2.40 to 2.45 Å and 3 Se at 3.14 Å (of which 3 Se are now 3.61 Å away), and lies 0.6 Å off the site. At a charge of −1, with three unpaired electrons and 96% of the atoms' spin on one V, it has 3 O at 2.05 to 2.10 Å and 1 Se at 2.82 Å, where La had 4 O at 2.40 to 2.45 Å and 3 Se at 3.14 Å (of which 1 O is now 3.45 Å away and 2 Se are now 3.59 to 3.62 Å away), and lies 0.7 Å off the site. At a charge of −2, with four unpaired electrons and 89% of the atoms' spin on one V, it has 3 O at 2.09 to 2.16 Å and 1 Se at 2.81 Å, where La had 4 O at 2.40 to 2.45 Å and 3 Se at 3.14 Å (of which 1 O is now 3.73 Å away and 2 Se are now 3.90 Å away), and lies 1.0 Å off the site.", "At a charge of 0 the defect can capture a hole from the valence-band top, which frees 1.72 eV. The atoms then move, by 2.4 amu^½ Å in mass-weighted distance, and give 0.98 eV to phonons, so the emission peaks at 0.74 eV. Of that relaxation, 0.26 eV is the correction for the cell's size, mostly for the ions' polarisation beyond it. The motion and its forces are only those within the cell. By the forces that set off that motion, the phonons' mean energy is 55 meV, and so the Huang–Rhys factor is 18. That makes the band 0.55 eV wide at half its height in the cold, and 0.62 eV at 300 K. The two states' parabolas cross 0.14 eV up, which is the classical barrier to capture without light. Any error in HSE06's gap passes into these energies. Stiff modes rule the phonons' mean energy, so the Huang–Rhys factor is a lower bound. This isn't the light of a transition within V's own d or f shells, which wasn't calculated. In our tests in GaN, this method's emission peaks were 0.15 to 0.9 eV too low.", "Where V has a partly filled d or f shell, its levels are less sure, since r²SCAN misplaces such a shell. Much of the conduction-band bottom lies on La, whose 4f levels r²SCAN misplaces, so the defect's levels are less sure than usual.", "These numbers aren't settled, and are only for information. With the Fermi level at the valence-band top, the formation energy came out at −1.32 eV at a charge of +3, 10.38 eV at −3 and 14.37 eV at −4.", "O₂ is taken as no richer than at 1000 K and 1 bar, and all else is at 0 K. With the Fermi level less than 0.68 eV above the valence-band top its energy is below zero, so it would form until it had pushed the Fermi level back.", "Only the nearest neighbours are listed, so longer bonds may be left out. HSE06 often makes so wide a gap too narrow, by a few tenths of an eV or, in the widest, by over 2 eV, so levels may lie further from one edge or both than is given, and one just inside the true gap may be missed. The edges' error also passes into the formation energies of charged states, and of those with a shallow or localised carrier."]}, "run_times": {"this_property": ["Our DFT code, r²SCAN single point, 10 runs: from 4 s (5 atoms, 144 k-points) to 68 s (50 atoms, 1 k-point, spin-polarised) on 4 vCPUs (Intel Xeon), summing to 6.7 min.", "Our DFT code, HSE06 single point (5 atoms, 144 k-points): 18 s on 16 vCPUs (AMD EPYC).", "Our DFT code, r²SCAN single point with band energies (5 atoms, 196 k-points, bands at 4 k-points): 6 s on 4 vCPUs (Intel Xeon Platinum 8375C).", "Our DFT code, r²SCAN DFPT Γ-point phonons, permittivity and Born charges with their ground state (5 atoms, 196 k-points, further k-points of its own for the field's response): 12 s on 16 vCPUs (AMD EPYC).", "pydefect, finite-size charge corrections, 47 runs: 2 to 4 s each on 4 vCPUs, summing to 1.9 min.", "Its runs, timed or not, include those on the perfect crystal, and any on an element, but not those behind its hull of competing phases."]}}